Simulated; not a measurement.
{"formula": "YPtAl3", "space_group": "P2_1/m", "property": "plasma frequency and Fermi velocity", "method": {"name": "r²SCAN", "program": "The DFT code and BoltzTraP2 26.3.1", "known_error": "In our tests on 28 metals, its plasma frequencies missed the measured ones by 13% in the median and were mostly too high, most of all in the magnets Fe and FeSn, at 1.7 and 2.6 times the measured."}, "notes": ["BoltzTraP2 interpolated the bands from 798 irreducible k-points. The sums over the Fermi surface are at 300 K, without spin–orbit coupling. The plasma frequency is Drude's, unscreened. All electrons are taken to have one mean free path λ, which isn't calculated. Correlations that make electrons heavier are left out."], "caution": "The crystal's structure or ground state is in some doubt; see the notes after the results.", "values": {"plasma_frequency_eV": 4.5, "rms_fermi_velocity_1e5_m_per_s": 6.39, "resistivity_times_mean_free_path_1e-16_ohm_m2": 16.0, "lowest_plasma_frequency_eV": 3.1, "highest_plasma_frequency_eV": 5.96, "resistivity_times_mean_free_path_along_best_axis_1e-16_ohm_m2": 9.28, "resistivity_times_mean_free_path_along_worst_axis_1e-16_ohm_m2": 31.2}, "structure": {"cell": {"a": 6.788, "b": 4.168, "c": 6.865, "beta": 105.13}, "sites": [["Y", "2e", 0.1944, 0.25, 0.1729], ["Pt", "2e", 0.4515, 0.25, 0.7372], ["Al", "2e", 0.0744, 0.25, 0.646], ["Al", "2e", 0.6569, 0.25, 0.483], ["Al", "2e", 0.6698, 0.25, 0.0973]], "relaxed_in": "r²SCAN", "starting_structure": "a calculated one from the Alexandria database"}, "ground_state": {"method": "r²SCAN", "program": "dft", "energy_above_hull_meV_per_atom": 77, "magnetic_order": "none"}, "notes_on_the_results": {"notes": ["The plasma frequency is 5.96 eV along b, 3.96 along [101] and 3.10 along [10−1], with a root mean square of 4.50. On their own k-mesh, these sums have 0.36 states per eV and atom at the Fermi level.", "The resistivity times λ is 9.28 × 10⁻¹⁶ Ω m² along b, 20.9 at 2° from [101] and 31.2 along [10−1], with a harmonic mean of 16.0.", "The remaining notes are on the crystal's structure and ground state.", "Another structure of this formula, one built by analogy with a form of YNiAl₃, in space group Pnma, lies 15 meV per atom below the crystal."]}, "run_times": {"this_property": ["r²SCAN single point with band energies, 5 runs (10 atoms, 240 k-points): from 11 s (bands at 113 k-points) to 23 s (bands at 798 k-points) on 16 vCPUs (Intel Xeon), summing to 79 s.", "BoltzTraP2, band interpolation and Boltzmann transport, 3 runs (10 atoms, 6 bands): from 6 s (113 irreducible k-points) to 8 s (798 irreducible k-points) on 4 vCPUs (AMD EPYC), summing to 21 s.", "Together these used 22 vCPU-minutes."]}}